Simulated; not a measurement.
{"formula": "Th2Se5", "space_group": "Pbcn", "property": "relaxed structure and ground state", "method": {"name": "r²SCAN+D4", "program": "dft", "in_general": "The crystal is relaxed with density functional theory in a plane-wave PAW code, using r²SCAN+D4, with spin. That is r²SCAN, a meta-GGA functional, with the D4 correction for dispersion forces. DFT starts from a learned potential's guess (PET-MAD or PET-OMat) where that lies near the starting structure, and from the starting structure too where the guess goes far. A few collinear magnetic orders are tried wherever a moment survives, and the relaxation keeps the starting symmetry unless such an order lowers it. All this is at 0 K, for perfectly ordered crystals, without zero-point energy, spin–orbit coupling or a Hubbard U. D4 adds an attraction between pairs of atoms, whose strength goes by their elements, their numbers of neighbours and their estimated charges, and a term for triples. For many elements the pairs' strength can change abruptly with the number of neighbours, which put steps of up to 40 meV per atom in the energies of their measured crystals as we scaled the cells. Such steps turned up with Be, Na, Mg, K, Ca, Cr, Mn, Fe, Co, Ni, Rb, Sr, Tc, Ru, Pd, In, Sn, Cs, Ba, Eu, Re, Os, Tl and Pb, though seldom with some of them. Smaller ones, of up to about 7 meV per atom, also turned up with some of the other elements, most often Mo and W."}, "notes": ["Thorium has no stable isotope, so this crystal is radioactive."], "structure": {"cell": {"a": 7.999, "b": 10.686, "c": 8.01}, "sites": [["Th", "8d", 0.2615, 0.1468, -0.0123], ["Se", "4c", 0, 0.7497, 0.25], ["Se", "8d", 0.1103, 0.1021, 0.3599], ["Se", "8d", 0.1321, 0.3929, 0.1167]], "relaxed_in": "r²SCAN+D4", "starting_structure": "a measured one from the Crystallography Open Database", "before_relaxation": {"space_group": "Pbcn", "cell": {"a": 7.922, "b": 10.715, "c": 7.938}, "sites": [["Th", "8d", 0.245, 0.147, 0.007], ["Se", "4c", 0, 0.755, 0.25], ["Se", "8d", 0.1, 0.112, 0.372], ["Se", "8d", 0.14, 0.4, 0.129]]}}, "values": {"volume_Å3_per_atom": 24.45, "density_g_per_cm3": 8.33, "formation_energy_eV_per_atom": -1.802, "band_gap_eV": 1.01, "least_direct_gap_eV": 1.04, "magnetic_order": "none"}, "measured": ["Measured at an unlisted temperature: a = 7.922 Å, b = 10.715 Å and c = 7.938 Å (Zeitschrift für Kristallographie 214, 341, 1999; COD 8103517). The relaxed volume is 1.6% larger. In the measured cell, the relaxed fractional coordinates put every atom within 0.21 Å of its measured place."], "notes_on_the_results": {"notes": ["Relaxed Th₂Se₅: space group Pbcn, 28 atoms in the primitive cell, 24.45 Å³ per atom, 8.33 g/cm³", "Neighbours: Th has 10 Se at 3.01 to 3.25 Å. Se1 has 4 Th at 3.04 Å. Se2 has 2 Se at 2.49 and 2.91 Å and 4 Th (1 at 3.05, 1 at 3.10 and 2 at 3.25 Å). Se3 has 2 Se at 2.91 and 3.01 Å and 4 Th at 3.01 to 3.12 Å.", "DFT ends in this structure both from the starting structure and from a learned potential's guess.", "Formation energy: −1.802 eV per atom, from fcc Th (space group Fm-3m) and trigonal Se (space group P3_121).", "Magnetism: no moments survive from a start with parallel spins.", "Band gap (r²SCAN+D4): 1.01 eV, indirect, from a point near k = (0.43, 0.49, 0.08) to a point near k = (0.43, 0, 0.08). At their nearest, the two edges' k-points lie 0.29 Å⁻¹ apart. The least direct gap is 1.04 eV, at a point near k = (0.43, 0, 0.08). Here k is in the reciprocal axes of the conventional cell."]}, "run_times": {"this_calculation": ["The learned potential PET-MAD, first guess at the structure, which DFT may not use (28 atoms): 11 s on 4 vCPUs (Intel Xeon).", "r²SCAN+D4 single point, 3 runs (28 atoms): from 15 s to 23 s (both of those: 3×3×3 k-mesh, spin-polarised) on 16 vCPUs (AMD EPYC), summing to 59 s.", "r²SCAN+D4 relaxation, 2 runs (28 atoms): 30 s (3×3×3 k-mesh, 9 steps) and 48 s (72 k-points, 5 steps) on 16 vCPUs.", "r²SCAN+D4 relaxation (28 atoms, 8 k-points, 7 steps): 30 s on 4 vCPUs (AMD EPYC).", "r²SCAN+D4 single point with band energies, 6 runs (28 atoms, 3×3×3 k-mesh): from 26 s (bands at 27 k-points) to 34 s (bands at 35 k-points) on 16 vCPUs (AMD EPYC), summing to 3.0 min.", "Together these used 87 vCPU-minutes."]}}